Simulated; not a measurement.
{"formula": "K2Cu2NpS4", "space_group": "C2/m", "property": "magnetic ground state among collinear orders", "method": {"name": "r²SCAN", "program": "dft", "known_error": "On compounds of Ce, Yb and the actinides in our tests, it told rightly whether a magnet has a net moment or is an antiferromagnet in 29 of 41, and gave moments to 30 of 43 that have no magnetic order."}, "notes": ["The moments are spins alone, and a site's is that within a sphere whose radius is about 0.4 of its atom's shortest bond.", "A label such as S1 counts that element's sites, in the structure's order.", "The values with spin–orbit coupling rest on a further run, with no atom moved and the spins started along c. All the others leave it out. A small change in an actinide's spin doesn't show that the coupling matters little.", "A partly filled 5f shell has several states in r²SCAN, and a calculation can end in one that is up to 0.1 eV per atom above the lowest, with another gap and another ranking of the magnetic orders.", "The moments on neptunium are the spins alone, without the orbital moment, which opposes the spin and is usually as large or larger. The real moments on neptunium, and their order, may be quite different, or they may vanish.", "r²SCAN puts the filled 5f levels of neptunium too high and the empty ones too low, so the real gap may be much wider than r²SCAN's."], "caution": "Some of these results are doubtful; see the notes after them.", "structure": {"cell": {"a": 14.307, "b": 3.946, "c": 7.553, "beta": 109.97}, "sites": [["K", "4i", 0.1361, 0, 0.5631], ["Cu", "4i", 0.3186, 0, 0.0135], ["Np", "2a", 0, 0, 0], ["S", "4i", 0.1997, 0, 0.1716], ["S", "4i", 0.478, 0, 0.2329]], "relaxed_in": "r²SCAN", "starting_structure": "a calculated one from the Alexandria database"}, "values": {"magnetic_order": "ferromagnetic", "kind_of_order_is_decided_in_this_method": false, "net_moment_μB_per_formula_unit": 3.0, "magnetisation_T": 0.17, "site_moments_μB": {"Cu": -0.05, "Np": 3.0, "S1": -0.04, "S2": -0.04}, "with_spin_orbit": {"sizes_of_spin_moments_μB": {"Np": 2.83}, "net_spin_moment_μB_per_formula_unit": 2.87}, "without_it_on_the_same_k_points": {"sizes_of_spin_moments_μB": {"Np": 3.0}, "net_spin_moment_μB_per_formula_unit": 3.0}, "list_of_orders": [{"order": "spins opposed in none of the Np–Np pairs at 3.95 Å, none at 7.42 Å and half at 7.55 Å", "energy_meV_per_magnetic_atom": 0.0}, {"order": "spins opposed in none of the Np–Np pairs at 3.95 Å, none at 7.42 Å and all at 7.55 Å", "energy_meV_per_magnetic_atom": 0.0}, {"order": "parallel spins", "energy_meV_per_magnetic_atom": 0}, {"order": "spins opposed in none of the Np–Np pairs at 3.95 Å, all at 7.42 Å and all at 7.55 Å", "energy_meV_per_magnetic_atom": 0.7}, {"order": "spins opposed in all of the Np–Np pairs at 3.95 Å, half at 7.42 Å and all at 7.55 Å", "energy_meV_per_magnetic_atom": 3.4}]}, "ground_state": {"method": "r²SCAN", "program": "dft", "energy_above_hull_meV_per_atom": 0}, "notes_on_the_results": {"notes": ["By their coarse meshes of k-points, the list's energies can be several meV off.", "The magnetic order is undecided, since the lowest states are too close to rank with confidence. One of them has opposed spins and no net moment, and the values are for another.", "This is the lowest state found from nine collinear starts. The list's distances and energies, per Np, are from rougher runs with fewer k-points, on the structure relaxed from parallel spins. With the full k-points, and relaxed only where that promised a gain, the best other state lies within 0.1 meV per Np of it. In the rougher runs, an opposed order at +3.4 meV per Np has a gap in r²SCAN that is 0.19 eV wider than parallel spins'. The list leaves out further states, from +1.3 up."]}}